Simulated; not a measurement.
{"formula": "Ba6RhPdAu", "space_group": "P-31c", "property": "Bader charges", "method": {"name": "r²SCAN, with Bader's analysis of the density", "program": "our DFT code", "known_error": "In our tests on over 100 crystals, our DFT code's and VASP's mean charges of an element differed by 0.01 e in the median, and by about 0.3 e at most, in perchlorates, where our DFT code's match a calculation with all the electrons."}, "notes": ["A Bader charge is not an oxidation state: in a salt it's usually smaller, and in an alloy it also counts how the atoms share the space.", "Our own script averages the atoms' charges, and gives any maximum of the density on a bond between two like atoms of a non-metal or metalloid to those atoms.", "Electrons between the atoms, as in an electride, count as an atom's unless the density has a maximum there.", "The values leave out spin–orbit coupling."], "structure": {"cell": {"a": 7.839, "c": 15.147}, "sites": [["Ba", "12i", 0.0105, 0.3469, 0.1341], ["Rh", "2c", "1/3", "2/3", 0.25], ["Pd", "2d", "2/3", "1/3", 0.25], ["Au", "2b", 0, 0, 0]], "relaxed_in": "r²SCAN", "starting_structure": "a calculated one from the Alexandria database"}, "values": {"mean_charges_e": {"Ba": 0.88, "Rh": -1.91, "Pd": -1.63, "Au": -1.58}, "mean_basin_volumes_Å3": {"Ba": 42.9, "Rh": 44.1, "Pd": 44.1, "Au": 53.3}, "electrons_outside_the_atoms_per_formula_unit": 0.14}, "ground_state": {"method": "r²SCAN", "program": "our DFT code", "energy_above_hull_meV_per_atom": 10, "magnetic_order": "none"}, "notes_on_the_results": {"notes": ["The density has maxima away from the nuclei, whose 0.14 electrons per formula unit belong to no atom."]}, "run_times": {"this_property": ["Our DFT code, r²SCAN single point with Bader charges (18 atoms, 150 k-points): 32 s on 16 vCPUs (AMD EPYC)."]}}